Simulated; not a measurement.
{"formula": "Sm3OsO7", "space_group": "Cmcm", "property": "lattice thermal conductivity", "of": {"temperature_K": 300}, "method": {"name": "harmonic phonons by finite displacements in r²SCAN", "program": "Our DFT code for the forces and phonopy 4.13 for the interpolation, with our own scripts for the force constants and sums", "known_error": "In our tests of r²SCAN, 11 of 136 crystals with a measured structure had an imaginary mode, and in 7 crystals whose lowest mode was at 20i to 73i cm⁻¹, VASP's lay within 9 cm⁻¹ of it."}, "notes": ["Its magnetic state has less symmetry than its space group, as has any distortion that comes with it, which can split modes, and where it makes two kinds of one named point, the softer is listed.", "Wavevectors q are in the reciprocal axes of the conventional cell.", "Our tests of these vibrations against measurement had no crystal with a partly filled 4f shell in the core.", "The values leave out spin–orbit coupling.", "The remaining notes are on the crystal's structure and ground state.", "Sm is calculated as trivalent, with its 4f electrons held in the core, so their moment and levels are left out. Its PAW file is pslibrary's, regenerated with an added f projector that was set by agreement with VASP.", "Sm's empty 4f level may really lie below the conduction band, and narrow the gap.", "With spin–orbit coupling a gap in r²SCAN is usually too narrow, so it needn't be nearer the real one than the gap without.", "The ground state's values with spin–orbit coupling are our DFT code's without it, plus the changes that VASP finds in r²SCAN, since our DFT code can't add it with our PAW files that hold 4f electrons in the core.", "The magnetic orders were compared without spin–orbit coupling, which is strong on Os, and can change which is lowest.", "r²SCAN can choose the wrong magnetic order, or give one to a crystal that really has none."], "caution": "Some of these results are doubtful; see the notes after them.", "values": {"conductivity_W_per_m_K": null}, "structure": {"cell": {"a": 10.755, "b": 7.398, "c": 7.473}, "sites": [["Sm", "4a", 0, 0, 0], ["Sm", "8g", 0.2252, 0.3, 0.25], ["Os", "4b", 0, 0.5, 0], ["O", "4c", 0, 0.424, 0.25], ["O", "8g", 0.1321, 0.0251, 0.25], ["O", "16h", 0.126, 0.3114, 0.5367]], "relaxed_in": "r²SCAN", "starting_structure": "a measured one from the Crystallography Open Database"}, "ground_state": {"method": "r²SCAN", "program": "our DFT code", "energy_above_hull_meV_per_atom": 5, "magnetic_order_without_4f_moments": "antiferromagnetic"}, "notes_on_the_results": {"notes": ["No conductivity was calculated, since the Boltzmann equation needs every phonon to be real.", "There are imaginary modes at 6 of the 8 wavevectors that were calculated. The lowest calculated mode is 45i cm⁻¹ at the zone-boundary point q = (1, 0, 0). It has 93% of its kinetic energy on Sm, and moves the atoms mostly along b. Sm moves furthest. So the crystal would distort at 0 K, unless zero-point motion prevents it. Heat can make such a structure stable, which harmonic phonons can't show.", "The remaining notes are on the crystal's structure and ground state.", "The crystal lies 5 meV per atom above another structure of this formula, in space group Pna2_1.", "The ground state's band edges weren't searched for again with spin–orbit coupling, so its gap with that may be too wide.", "Without a U, the gap in r²SCAN of a compound with moments on an open d shell can be several times too narrow."]}, "run_times": {"this_property": ["Our DFT code, r²SCAN single point, 176 runs (spin-polarised): from 62 s (44 atoms, 64 k-points) to 16 min (88 atoms, 32 k-points) on 16 vCPUs, summing to 11 h.", "Our DFT code, PBEsol+U single point, 2 runs (44 atoms, spin-polarised): 24 s (16 k-points) and 33 s (75 k-points) on 16 vCPUs.", "Our DFT code, PBEsol+U relaxation (44 atoms, 16 k-points, spin-polarised, 7 steps): 1.8 min on 16 vCPUs (AMD EPYC).", "Our DFT code, PBEsol+U single point with band energies, 2 runs (44 atoms, 75 k-points, spin-polarised): 52 s (bands at 26 k-points) and 78 s (bands at 55 k-points) on 16 vCPUs (AMD EPYC).", "Our DFT code, PBEsol+U DFPT permittivity and Born charges with their ground state (44 atoms, 48 k-points, 288-point k-mesh for the field's response in a reduced basis, spin-polarised): 18 min on 32 vCPUs (Intel Xeon).", "phonopy, phonon spectrum and thermal properties from given force constants (22 atoms): 21 s on 4 vCPUs (Intel Xeon).", "phonopy, phonon density of states from given force constants (22 atoms): 6 s on 4 vCPUs (Intel Xeon).", "Together these used 187 vCPU-hours."]}}